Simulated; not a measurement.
{"formula": "LaCoTeO6", "space_group": "P312", "property": "band gap", "method": {"name": "HSE06, without phonons or spin–orbit coupling, but for the values that name the coupling", "program": "dft", "known_error": "In our tests on eight compounds of Cr, Fe, Co or Ni without moments, HSE06's gap was always wider than the measured one, by 0.5 to 2.3 eV, about as much as it lay above plain r²SCAN's."}, "notes": ["If this gap lies between the filled and the empty d levels of Co, HSE06 may overstate it, since in pyrite it sets such levels over 1 eV farther apart than GW does (Zhang and Jiang, 2021, Front. Chem. 9, 747972).", "HSE06's band edges were sought on its k-mesh, at points where the ground state's bands lie at or near their edges, and where its own levels pointed to a narrower gap. So a place that symmetry doesn't fix is usually taken from those bands, and is only rough.", "Coordinates of k are in the reciprocal axes of the conventional cell."], "structure": {"cell": {"a": 5.055, "c": 5.265}, "sites": [["La", "1a", 0, 0, 0], ["Co", "1d", "1/3", "2/3", 0.5], ["Te", "1f", "2/3", "1/3", 0.5], ["O", "6l", 0.0017, 0.3734, 0.7042]], "relaxed_in": "r²SCAN+U (U = 2.3 eV on Co)", "starting_structure": "a calculated one from the Alexandria database"}, "values": {"band_gap_eV": 4.49, "gap_type": "direct", "valence_top_at": "near k = (0.33, 0.33, 0.02)", "conduction_bottom_at": "near k = (0.33, 0.33, 0.02)", "least_direct_gap_eV": 4.49, "band_gap_with_spin_orbit_eV": 4.48}, "ground_state": {"method": "r²SCAN+U", "program": "dft", "energy_above_hull_meV_per_atom": 0, "band_gap_eV": 3.12, "band_gap_with_spin_orbit_eV": 3.08, "magnetic_order": "none"}, "notes_on_the_results": {"notes": ["The conduction bands are as low at a point near k = (0.67, −0.33, 0.21), to within 0.01 eV.", "The gap with spin–orbit coupling is HSE06's, less the 0.01 eV that the coupling takes from the gap in r²SCAN on this structure."]}, "run_times": {"this_property": ["HSE06 single point with band energies (9 atoms, 4×4×4 k-mesh, bands at 2 k-points): 13 s on 16 vCPUs (AMD EPYC).", "r²SCAN single point, 2 runs (9 atoms): 7 s (96 k-points) and 14 s (448 k-points) on 4 vCPUs (AMD EPYC).", "r²SCAN single point with band energies, 3 runs (9 atoms, 96 k-points): from 10 s (bands at 37 k-points) to 19 s (bands at 66 k-points) on 4 vCPUs (AMD EPYC), summing to 40 s.", "r²SCAN+SOC single point with band energies (9 atoms, 96 k-points, with a search for the band edges over many further k-points): 18 s on 16 vCPUs (AMD EPYC).", "Together these used 12 vCPU-minutes.", "Of these, the runs added for a hybrid functional (methods run: HSE06) used 3.5 vCPU-minutes.", "Of these, the runs added for a study of the band edges with spin–orbit coupling (methods run: r²SCAN, r²SCAN+SOC) used 8.9 vCPU-minutes.", "A calculation may also rest on runs that weren't added for it."]}}